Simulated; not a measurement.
{"formula": "ZrTi2Fe", "space_group": "P4/mmm", "property": "magnetocrystalline anisotropy and orbital moments", "method": {"name": "r²SCAN with spin–orbit coupling, in the projected form, by second variation, summed by tetrahedra", "program": "dft", "known_error": "On 20 ferromagnetic metals in our tests, given their measured structures and orders, it had the measured easy direction for 16 and the anisotropy constant within a factor of two for 10, but another order can reverse its sign. r²SCAN has no unique form for spins that can tilt. On 60 random magnets with small cells, in the DFT code but with smearing, older PAW data and coarser k-meshes, the spin–orbit part in its multicollinear form, which we trust less, differed from the projected form's by a median of 21%, and had the other sign for 6. In the projected form, second variation came within 10% of self-consistent runs for 56 of the 58 of those that had both."}, "notes": ["The anisotropy is for 0 K, and includes the dipolar energy. We haven't tested the orbital moments against measurements.", "The remaining notes are on the crystal's structure and ground state.", "r²SCAN puts the magnetic metals Cr, Fe and Co too low in energy beside many of their compounds, so one that has been made can seem unstable, most of all where that element is among its competing phases.", "r²SCAN can give a metal moments that are too large, or that the real one lacks, and can choose the wrong order."], "values": {"anisotropy_constant_MJ_per_m3": -0.34, "anisotropy_energy_meV_per_magnetic_atom": -0.14, "easy_plane_at_right_angles_to": "c", "direction_is_clear_of_the_k_point_error": true, "orbital_moments_μB": {"spins along c": {"Zr": -0.003, "Ti": -0.011, "Fe": 0.025}, "spins along a": {"Zr": -0.002, "Ti": -0.016, "Fe": 0.03}}}, "structure": {"cell": {"a": 3.062, "c": 7.152}, "sites": [["Zr", "1a", 0, 0, 0], ["Ti", "2h", 0.5, 0.5, 0.3016], ["Fe", "1b", 0, 0, 0.5]], "relaxed_in": "r²SCAN", "starting_structure": "a calculated one from the Alexandria database"}, "ground_state": {"method": "r²SCAN", "program": "dft", "energy_above_hull_meV_per_atom": 75, "magnetic_order": "ferrimagnetic"}, "notes_on_the_results": {"notes": ["Spin–orbit coupling is added to the collinear state by second variation. In r²SCAN the spin moments within atomic spheres are Zr 0.06, Ti −0.53, Fe 1.65 μB. The magnetic atoms are taken to be those of Fe.", "The spins lie in the plane at right angles to c. Along c they cost 0.142 meV per magnetic atom more, so K = −0.339 MJ/m³, to within about 0.020 from the k-points and how they are summed.", "In meV per magnetic atom, the energy along a less that along c is made of −0.127 from spin–orbit coupling in second variation with smearing, −0.006 from removing the smearing and −0.010 from the dipolar fields between the atoms (without a sample's shape). Half the change in each element's spin–orbit energy is Zr −0.064, Ti −0.013, Fe −0.046. That splits what two elements cause together equally between them, and would add up to the first part if second order were exact.", "Orbital moments are means over a site's atoms, projected on orthogonalised (Löwdin) atomic orbitals, in second variation, and positive where parallel to the atom's spin.", "The dipolar part is summed over the spin density of the run without spin–orbit coupling. It leaves out each atom's field on itself, taking an atom to be all the points that lie nearest to it.", "In its projected form, r²SCAN sees the spin density only along the direction that is being tested, so a tilt of the spins away from that direction has no exchange field.", "The finest k-mesh has 4,608 points. The directions' energies are summed on it by tetrahedra, which have no smearing but converge more slowly with the k-mesh. The density, the spin and orbital moments and the elements' shares have a Gaussian smearing of 0.1 eV. The PAW data and the cutoff, of 561 eV, are the defaults of the DFT code."]}, "run_times": {"this_property": ["r²SCAN single point (4 atoms, 576 k-points, spin-polarised): 10 s on 4 vCPUs (Intel Xeon).", "NumPy and SciPy, dipolar sum over the spin density: 1 s on 4 vCPUs (Intel Xeon).", "r²SCAN single point with force-theorem magnetic anisotropy, continued from the converged state (4 atoms, 576 k-points, 4,608-point k-mesh for the non-self-consistent bands, spin-polarised): 62 s on 4 vCPUs (Intel Xeon).", "Together these used 4.9 vCPU-minutes."]}}